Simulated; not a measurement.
{"formula": "Ta2MoPd", "space_group": "P4/mmm", "property": "orbital make-up of the electronic states", "method": {"name": "r²SCAN, with Löwdin's projections of the states", "program": "our DFT code", "known_error": "In our tests on 61 crystals, our DFT code and VASP agreed within 0.05 eV on a centre and 1 point on a share nine times in ten, but another choice of orbitals often changes a share by 10 to 60% of itself, and typically moves a centre by 0.1 eV, or by 0.3 for an early metal's d and 0.7 for a metal's p."}, "notes": ["Our DFT code projects the states on free atoms' orbitals, made orthogonal by Löwdin's method, and our own script averages over energy, so counts and shares are approximate.", "A shell's centre is the mean energy of the middle 80% of its filled states, over all its element's atoms, and its marks are the means around their 10% and 90% points. Its count includes its share of the bonds, so a formally empty shell has one too.", "Energies are from the Fermi level, and states are counted down to −12 eV, or −17 for Ta 5d and Mo 4d. A shell may have gaps between its marks, so its centre is a mean and needn't be a level. Weight in a distant band can pull a mark far out, and the centre too.", "Densities of states are of both spins, and are converged to about 5%, except beside narrow peaks and in dips. Those at the Fermi level are averaged over about 0.1 eV, so beside a steep edge they take in its tail.", "The rest of the states lies in shells that aren't named, such as most elements' outer s, or in no orbital, as between the atoms. Most metals' empty p shells aren't projected on, so their neighbours' counts and shares take in part of that weight.", "These states are calculated without spin–orbit coupling, which would split Ta 5d."], "structure": {"cell": {"a": 3.255, "c": 6.263}, "sites": [["Ta", "2g", 0, 0, 0.2393], ["Mo", "1c", 0.5, 0.5, 0], ["Pd", "1d", 0.5, 0.5, 0.5]], "relaxed_in": "r²SCAN", "starting_structure": "a calculated one from the Alexandria database"}, "values": {"filled_shells": {"Ta 5d": {"electrons_per_atom": 3.8, "centre_eV": -2.7, "lower_mark_eV": -5.1, "upper_mark_eV": -0.5}, "Mo 4d": {"electrons_per_atom": 5.4, "centre_eV": -2.54, "lower_mark_eV": -4.6, "upper_mark_eV": -1.0}, "Pd 4d": {"electrons_per_atom": 9.1, "centre_eV": -4.1, "lower_mark_eV": -5.3, "upper_mark_eV": -2.0}}, "states_at_the_fermi_level_per_eV_per_atom": 0.8, "mean_states_per_eV_per_atom_in_ranges_from_the_fermi_level": {"−1.5 to 0 eV": 0.66, "−0.3 to 0 eV": 0.76, "0 to 0.3 eV": 0.85, "0 to 1.5 eV": 0.71}, "shares_at_the_fermi_level_percent": {"Ta 5d": 59, "Pd 4d": 13, "Mo 4d": 11, "the rest": 16}, "states_at_the_fermi_level_per_eV_per_atom_of_its_element": {"Ta 5d": 0.95, "Mo 4d": 0.36, "Pd 4d": 0.42}}, "ground_state": {"method": "r²SCAN", "program": "our DFT code", "energy_above_hull_meV_per_atom": 84, "magnetic_order": "none"}, "notes_on_the_results": {"notes": ["Within 1.5 eV of the Fermi level the density of states, per eV and atom and averaged over about 0.1 eV, is highest (1.02) at the lower end of that range. Within 1.5 eV of the Fermi level it is lowest (0.53) at −0.95 eV."]}, "run_times": {"this_property": ["Our DFT code, r²SCAN single point with density of states (4 atoms, 726 k-points, 4,400-point k-mesh for the density of states): 33 s on 4 vCPUs (Intel Xeon)."]}}